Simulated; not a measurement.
{"formula": "BaTe4O9", "space_group": "C2/c", "property": "point defect", "of": {"defect": "C on O's site", "site": ["O", "8f", 0.0064, 0.4975, 0.0566]}, "method": {"name": "r²SCAN supercell at one k-point, searched from several starting structures in PBEsol, relaxed in VASP, given its energies by single points in our DFT code, corrected for its size, and set against HSE06's band edges", "program": "VASP 6.6.1 for the supercells' structures, with our DFT code for their energies, our DFT code for the band edges and the permittivity, and pydefect 0.10.1 for the correction", "known_error": "Twenty-four acceptors' levels were 0.26 eV from measured ones on average, and mostly too deep; formation energies were 0.5 eV off for Schottky and Frenkel pairs, nearly all in halides, and a like calculation of neutral oxygen vacancies was 0.8 eV off. All those tests but the oxygen vacancies' had VASP's energies for the supercells, and not our DFT code's. The cells weren't relaxed again in our DFT code, which would usually change the energies only slightly."}, "notes": ["No charge more positive than +4 was calculated, though it may reach one, so a level may be missing, and the formation energy too high. Only the nearest neighbours are listed, so longer bonds may be left out. HSE06 often makes so wide a gap too narrow, by a few tenths of an eV or, in the widest, by over 2 eV, so levels may lie further from one edge or both than is given, and one just inside the true gap may be missed. The edges' error also passes into the formation energies of charged states, and of those with a shallow or localised carrier.", "The remaining notes are on the crystal's structure and ground state.", "The gap in r²SCAN is typically 20 to 30% too narrow, by our tests."], "structure": {"cell": {"a": 19.693, "b": 4.55, "c": 23.294, "beta": 113.13}, "sites": [["Ba", "8f", 0.2089, 0.2174, 0.1596], ["Te", "8f", 0.0398, 0.323, 0.6528], ["Te", "8f", 0.0831, 0.348, 0.5086], ["Te", "8f", 0.1129, 0.1727, 0.2813], ["Te", "8f", 0.197, 0.0159, 0.4498], ["O", "8f", 0.0064, 0.4975, 0.0566], ["O", "8f", 0.0602, 0.2833, 0.1822], ["O", "8f", 0.0906, 0.2145, 0.746], ["O", "8f", 0.1128, 0.2611, 0.4349], ["O", "8f", 0.1261, 0.2633, 0.6412], ["O", "8f", 0.1361, 0.311, 0.0321], ["O", "8f", 0.1672, 0.0651, 0.8607], ["O", "8f", 0.203, 0.2355, 0.2763], ["O", "8f", 0.2383, 0.1782, 0.551]], "relaxed_in": "r²SCAN", "starting_structure": "a measured one from the Crystallography Open Database"}, "values": {"host_band_gap_eV": 4.3, "stable_charges": [4, 2, 0, -2], "further_charges_may_be_stable": true, "transition_levels": [{"charges": "+4/+2", "above_valence_band_eV": 1.64, "below_conduction_band_eV": 2.67}, {"charges": "+2/0", "above_valence_band_eV": 1.9, "below_conduction_band_eV": 2.4}, {"charges": "0/-2", "above_valence_band_eV": 2.48, "below_conduction_band_eV": 1.81}], "formation_energy_with_fermi_level_at_valence_band_top_eV": {"+4": null, "+3": 0.17, "+2": 1.51, "+1": 3.56, "0": 5.3, "-2": 10.27}, "formation_energy_with_fermi_level_in_mid_gap_eV": 5.3, "growth_for_these_energies": {"favours_the_defect": "most", "chemical_potentials_from_elements_at_0_K_eV": {"C": -1.4, "O": -1.59}, "in_equilibrium_with": ["elemental Te", "solid TeO₂ from the Materials Project", "solid BaCO₃ from the Materials Project"]}}, "ground_state": {"method": "r²SCAN", "program": "our DFT code", "energy_above_hull_meV_per_atom": 0, "magnetic_order": "none"}, "notes_on_the_results": {"notes": ["Charges from +4 to −2 were calculated, in a supercell of 112 atoms whose images lie 9.1 Å apart. There, at one mean-value k-point, away from Γ, VASP relaxed 26 defect structures with PBEsol, and then, with r²SCAN, the best at each charge that the defect held. A relaxation stops, often at its first step in the second functional, once it is predicted to gain under 4 meV more in the first or 8 meV in the second, and that gain is counted. One that runs out of steps may have up to 50 meV left. The size correction (after Kumagai and Oba) uses a static permittivity of 10 to 32 by axis. Of three sites it is on the one that is lowest at a charge of −2, by 0.52 and 2.46 eV in PBEsol. Its other charges were started only there, and on another site its levels may differ. Of the nine sites that O has, only three were calculated.", "Aligned by the mean electrostatic potential, HSE06's valence-band top lies 0.51 eV below r²SCAN's, and its conduction-band bottom 0.27 eV above r²SCAN's, whose gap is 3.52 eV with the supercell's settings. These values leave out spin–orbit coupling, which narrows the ground state's gap by 0.07 eV. Unless it is said below, a deep level stays put while those edges move, so its depth changes by that edge's shift.", "The formation energies and levels are from single points in our DFT code with r²SCAN, at the same k-point, on the structures that VASP relaxed: the perfect cell's and the defect's at charges of +4, +3, +2, +1, 0, −1 and −2, and also as the trapped hole distorts it. The elements' energies are our DFT code's too, as the chemical potentials are. The structures, the spins, the orbitals that decide which states count and the relaxation that follows a capture are VASP's. So are r²SCAN's own gap and band edges above.", "The level (+4/+2) takes more than one electron at once (negative U), and there the charge +3 lies 0.29 eV higher. The level (+2/0) takes more than one electron at once (negative U), and there the charge +1 lies 0.16 eV higher. The level (0/−2) takes more than one electron at once (negative U), and there the charge −1 lies 0.42 eV higher with its hole self-trapped (and its self-interaction taken out).", "At a charge of −2, it has 3 Te at 2.02 to 2.08 Å, where O had 3 Te at 1.94 to 2.31 Å. At a charge of 0, it has 1 O at 1.23 Å and 1 Te at 2.28 Å, where O had 3 Te at 1.94 to 2.31 Å (of which 2 Te are now 2.23 to 2.70 Å away), and lies 0.5 Å off the site, and one O atom has moved 2.0 Å towards the defect's site. At a charge of +2, it has 1 O at 1.15 Å, where O had 3 Te at 1.94 to 2.31 Å (of which 3 Te are now 3.17 to 3.71 Å away), and lies 1.9 Å off the site, and one Te atom has moved 1.2 Å off its site. At a charge of +4, it has 1 O at 1.16 Å, where O had 3 Te at 1.94 to 2.31 Å (of which 3 Te are now 2.98 to 3.68 Å away), and lies 1.9 Å off the site, and one O atom has moved 1.2 Å off its site.", "The following capture's numbers are only for information, and aren't settled, since one of its two states is never stable. At a charge of −1 the defect can capture an electron from the conduction-band bottom, which frees 2.23 eV. The atoms then move, by 3.4 amu^½ Å in mass-weighted distance, and give 0.79 eV to phonons, so the emission peaks at 1.44 eV. Of that relaxation, 0.21 eV is the correction for the cell's size, mostly for the ions' polarisation beyond it. The motion and its forces are only those within the cell. By the forces that set off that motion, the phonons' mean energy is 54 meV, and so the Huang–Rhys factor is 15. That makes the band 0.49 eV wide at half its height in the cold, and 0.55 eV at 300 K. The two states' parabolas cross 0.65 eV up, which is the classical barrier to capture without light. Any error in HSE06's gap passes into these energies. This capture is at the level (−1/−2), 2.07 eV above the valence-band top and 2.23 eV below the conduction-band bottom. That isn't among the levels above, since the state at a charge of −1 misses being stable by 0.42 eV where it comes nearest. In that state the hole traps itself. 46% of its orbital is on one C, with 17% in all on two O nearby. The C's 3 bonds to Te, of 2.02 to 2.08 Å, lengthen by between 0.04 and 0.10 Å. Another bond of 2.46 Å, between one O and one Te, shortens by 0.18 Å.", "With the Fermi level at the valence-band top, the formation energy is 8.21 eV at a charge of −1. By these runs that charge is never stable.", "O₂ is taken as no richer than at 1000 K and 1 bar, and all else is at 0 K. With the Fermi level near enough to the valence-band top its energy is below zero, so it would form until it had pushed the Fermi level back.", "With two or more holes, this defect may have a lower structure than the search found, since the atoms around it can then bond or move in more ways than were tried. So the values that this is likeliest to change aren't given, and the others are for the structures that were found."]}, "run_times": {"this_property": ["Our DFT code, HSE06 single point with band energies (56 atoms, 12 k-points, bands at 3 k-points): 13 min on 32 vCPUs (AMD EPYC).", "Our DFT code, r²SCAN single point with band energies (56 atoms, 40 k-points, bands at 4 k-points): 27 s on 16 vCPUs (AMD EPYC).", "Our DFT code, r²SCAN DFPT Γ-point phonons, permittivity and Born charges with their ground state (56 atoms, 12 k-points, further k-points of its own for the field's response): 5.2 min on 16 vCPUs (AMD EPYC).", "pydefect, finite-size charge corrections, 35 runs: 2 to 13 s each on 4 vCPUs, summing to 2.1 min.", "Our DFT code, r²SCAN single point, 9 runs (112 atoms, 1 k-point): from 95 s (charged cell) to 7.1 min (spin-polarised, charged cell) on 4 vCPUs (Intel Xeon), summing to 29 min.", "Our DFT code, r²SCAN single point with band energies (56 atoms, 40 k-points, bands at 12 k-points): 4.2 min on 4 vCPUs (Intel Xeon).", "Its runs, timed or not, include those on the perfect crystal, and any on an element, but not those behind its hull of competing phases."]}}